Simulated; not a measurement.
{"formula": "Ba2ScPt4Ga3", "space_group": "P-4m2", "property": "orbital make-up of the electronic states", "method": {"name": "r²SCAN, with Löwdin's projections of the states", "program": "our DFT code", "known_error": "In our tests on 61 crystals, our DFT code and VASP agreed within 0.05 eV on a centre and 1 point on a share nine times in ten, but another choice of orbitals often changes a share by 10 to 60% of itself, and typically moves a centre by 0.1 eV, or by 0.3 for an early metal's d and 0.7 for a metal's p."}, "notes": ["Our DFT code projects the states on free atoms' orbitals, made orthogonal by Löwdin's method, and our own script averages over energy, so counts and shares are approximate.", "A shell's centre is the mean energy of the middle 80% of its filled states, over all its element's atoms, and its marks are the means around their 10% and 90% points. Its count includes its share of the bonds, so a formally empty shell has one too.", "Energies are from the Fermi level, and states are counted down to −12 eV, or −17 for Ba 5p, Sc 3d, Ga 4s and Ga 4p. A shell may have gaps between its marks, so its centre is a mean and needn't be a level. Weight in a distant band can pull a mark far out, and the centre too.", "Densities of states are of both spins, and are converged to about 5%, except beside narrow peaks and in dips. Those at the Fermi level are averaged over about 0.1 eV, so beside a steep edge they take in its tail.", "The rest of the states lies in shells that aren't named, such as most elements' outer s, or in no orbital, as between the atoms. Most metals' empty p shells aren't projected on, so their neighbours' counts and shares take in part of that weight.", "The empty d shell of Ba is projected on for the shares, and not for the counts.", "The d shells of Ba and Sc are wide enough to take in part of the neighbours' states, so their weight in the filled states and at the Fermi level can be too high.", "These states are calculated without spin–orbit coupling, which would split Ba 5p and Pt 5d."], "structure": {"cell": {"a": 4.436, "c": 10.995}, "sites": [["Ba", "2g", 0, 0.5, 0.263], ["Sc", "1a", 0, 0, 0], ["Pt", "1c", 0.5, 0.5, 0.5], ["Pt", "1d", 0, 0, 0.5], ["Pt", "2g", 0, 0.5, 0.8615], ["Ga", "1b", 0.5, 0.5, 0], ["Ga", "2g", 0, 0.5, 0.6151]], "relaxed_in": "r²SCAN", "starting_structure": "a calculated one from the Alexandria database"}, "values": {"filled_shells": {"Ba 5p": {"electrons_per_atom": 5.9, "centre_eV": -13.42, "lower_mark_eV": -13.6, "upper_mark_eV": -12.2}, "Sc 3d": {"electrons_per_atom": 1.8, "centre_eV": -2.61, "lower_mark_eV": -5.2, "upper_mark_eV": -0.2}, "Pt 5d": {"electrons_per_atom": 9.1, "centre_eV": -3.46, "lower_mark_eV": -4.7, "upper_mark_eV": -2.3}, "Ga 4s": {"electrons_per_atom": 1.4, "centre_eV": -6.58, "lower_mark_eV": -8.3, "upper_mark_eV": -1.5}, "Ga 4p": {"electrons_per_atom": 2.4, "centre_eV": -3.15, "lower_mark_eV": -6.7, "upper_mark_eV": -0.4}}, "states_at_the_fermi_level_per_eV_per_atom": 0.58, "mean_states_per_eV_per_atom_in_ranges_from_the_fermi_level": {"−1.5 to 0 eV": 0.39, "−0.3 to 0 eV": 0.63, "0 to 0.3 eV": 0.64, "0 to 1.5 eV": 0.63}, "shares_at_the_fermi_level_percent": {"Ga 4p": 29, "Pt 5d": 21, "Ba 5d": 19, "Sc 3d": 13, "Ga 4s": 4, "the rest": 14}, "states_at_the_fermi_level_per_eV_per_atom_of_its_element": {"Ba 5d": 0.56, "Sc 3d": 0.77, "Pt 5d": 0.3, "Ga 4s": 0.069, "Ga 4p": 0.56}}, "ground_state": {"method": "r²SCAN", "program": "our DFT code", "energy_above_hull_meV_per_atom": 79, "magnetic_order": "none"}, "notes_on_the_results": {"notes": ["Within 1.5 eV of the Fermi level the density of states, per eV and atom and averaged over about 0.1 eV, is highest (0.93) at +1.05 eV. It stays above half of that from −0.42 to +1.28 eV. Within 1.5 eV of the Fermi level it is lowest (0.19) at −1.00 eV."]}, "run_times": {"this_property": ["Our DFT code, r²SCAN single point with density of states, 2 runs (10 atoms, 256 k-points, 1,350-point k-mesh for the density of states): 42 s each on 16 vCPUs (AMD EPYC).", "Of these, the runs added for the analysis of the shells (methods run: r²SCAN) used 11 vCPU-minutes.", "Of these, the runs added for the analysis of the Fermi level (methods run: r²SCAN) used 11 vCPU-minutes.", "A calculation may also rest on runs that weren't added for it."]}}